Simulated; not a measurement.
{"formula": "KCuP3O9", "space_group": "P1", "property": "electric field gradients and quadrupole couplings", "method": {"name": "r²SCAN+U (U = 3 eV on Cu)", "program": "dft", "known_error": "In our tests on 74 crystals, none a known magnet or with a U, 83 quadrupole couplings lay typically 10% from the measured ones, but small ones can be far off, and in four salts with nearly degenerate d orbitals Fe's Mössbauer splittings were mostly 1.6 to 3 times too large."}, "notes": ["The gradients are for atoms at rest. Vzz is the tensor's principal value of largest size. A coupling is the size of eQVzz/h, for the isotope's tabulated quadrupole moment Q (Stone, IAEA, INDC(NDS)-0833, 2021). A site's number counts its element's sites in the structure's order.", "The gradients are those of the magnetic state, whose order, uneven filling of the orbitals or slight distortion can give a site a gradient or an asymmetry that the structure's symmetry forbids. Where it makes a site's atoms differ, the largest is given. An NQR line leaves out the hyperfine field of that order, which would split it.", "The remaining notes are on the crystal's structure and ground state.", "In our tests on ten oxides and oxychlorides of divalent Cu, the gap in r²SCAN with a U missed measured ones by 0.4 eV on average, and was from 1.0 too narrow to 0.4 too wide.", "r²SCAN+U can choose the wrong magnetic order, or give one to a crystal that really has none.", "With a U, an order of the d orbitals can distort a crystal far more than it really does."], "caution": "The crystal's structure or ground state is in some doubt; see the notes after the results.", "values": {"sites": {"K": {"Vzz_1e21_V_per_m2": -2.86, "asymmetry": 0.44, "isotope": "39K", "quadrupole_coupling_size_MHz": 4.16, "highest_NQR_line_MHz": 2.15}, "Cu": {"Vzz_1e21_V_per_m2": 28.5, "asymmetry": 0.02, "Vzz_axis": "towards a neighbouring O", "isotope": "63Cu", "quadrupole_coupling_size_MHz": 151, "highest_NQR_line_MHz": 75.7}, "P1": {"Vzz_1e21_V_per_m2": -6.94, "asymmetry": 0.5}, "P2": {"Vzz_1e21_V_per_m2": -8.65, "asymmetry": 0.48}, "P3": {"Vzz_1e21_V_per_m2": -8.73, "asymmetry": 0.43}, "O1": {"Vzz_1e21_V_per_m2": 9.46, "asymmetry": 0.49, "isotope": "17O", "quadrupole_coupling_size_MHz": 5.86, "highest_NQR_line_MHz": 1.68}, "O2": {"Vzz_1e21_V_per_m2": 12.9, "asymmetry": 0.59, "isotope": "17O", "quadrupole_coupling_size_MHz": 7.97, "highest_NQR_line_MHz": 2.26}, "O3": {"Vzz_1e21_V_per_m2": 8.39, "asymmetry": 0.38, "isotope": "17O", "quadrupole_coupling_size_MHz": 5.19, "highest_NQR_line_MHz": 1.52}, "O4": {"Vzz_1e21_V_per_m2": 8.36, "asymmetry": 0.42, "isotope": "17O", "quadrupole_coupling_size_MHz": 5.17, "highest_NQR_line_MHz": 1.5}, "O5": {"Vzz_1e21_V_per_m2": 8.42, "asymmetry": 0.34, "isotope": "17O", "quadrupole_coupling_size_MHz": 5.21, "highest_NQR_line_MHz": 1.53}, "O6": {"Vzz_1e21_V_per_m2": 8.38, "asymmetry": 0.36, "isotope": "17O", "quadrupole_coupling_size_MHz": 5.18, "highest_NQR_line_MHz": 1.52}, "O7": {"Vzz_1e21_V_per_m2": 13.0, "asymmetry": 0.54, "isotope": "17O", "quadrupole_coupling_size_MHz": 8.06, "highest_NQR_line_MHz": 2.3}, "O8": {"Vzz_1e21_V_per_m2": 9.48, "asymmetry": 0.41, "isotope": "17O", "quadrupole_coupling_size_MHz": 5.87, "highest_NQR_line_MHz": 1.71}, "O9": {"Vzz_1e21_V_per_m2": 13.1, "asymmetry": 0.52, "isotope": "17O", "quadrupole_coupling_size_MHz": 8.11, "highest_NQR_line_MHz": 2.32}}}, "structure": {"cell": {"a": 6.095, "b": 6.397, "c": 6.407, "alpha": 107.96, "beta": 106.86, "gamma": 106.9}, "sites": [["K", "1a", 0, 0, 0], ["Cu", "1a", 0.493, 0.498, 0.4863], ["P", "1a", 0.0173, 0.6049, 0.4576], ["P", "1a", 0.47, 0.0236, 0.5938], ["P", "1a", 0.5946, 0.4665, 0.007], ["O", "1a", 0.1394, 0.4369, 0.3976], ["O", "1a", 0.2223, 0.8754, 0.6246], ["O", "1a", 0.3879, 0.1254, 0.4218], ["O", "1a", 0.4157, 0.3912, 0.1128], ["O", "1a", 0.5553, 0.6009, 0.8581], ["O", "1a", 0.6099, 0.8706, 0.5541], ["O", "1a", 0.6326, 0.2314, 0.864], ["O", "1a", 0.845, 0.5504, 0.5771], ["O", "1a", 0.8766, 0.627, 0.217]], "relaxed_in": "r²SCAN+U (U = 3 eV on Cu)", "starting_structure": "a calculated one from the Open Quantum Materials Database"}, "ground_state": {"method": "r²SCAN+U", "program": "dft", "energy_above_hull_meV_per_atom": 0, "magnetic_order": "ferromagnetic", "kind_of_order_is_decided_in_this_method": false}, "notes_on_the_results": {"notes": ["By Löwdin's projections, Cu's d orbitals hold 9.16 electrons, and dxy + dx²−y² − (dxz + dyz)/2 − dz² is +0.79, with z along the axis of Vzz. These counts move charge from anions to cations, so they compare only between sites with like neighbours, and to about 0.03 electron. A positive imbalance makes Vzz more positive, but uneven p orbitals, which aren't counted, often outweigh it.", "The remaining notes are on the crystal's structure and ground state.", "The crystal's relaxation began in space group R3 with 14 atoms in the primitive cell, and didn't keep that symmetry.", "The magnetic order is undecided, since the lowest states are too close to rank with confidence.", "The electrons with a U may settle in several states, and this is the lowest that a search found in this cell."]}, "run_times": {"this_property": ["r²SCAN+U single point with electric field gradients (14 atoms, 210 k-points, spin-polarised): 85 s on 16 vCPUs (Intel Xeon).", "r²SCAN+U single point (14 atoms, 210 k-points, spin-polarised): 78 s on 16 vCPUs (Intel Xeon).", "Together these used 43 vCPU-minutes."]}}